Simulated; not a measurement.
{"formula": "KInGe2O6", "space_group": "C2/c", "property": "spin–orbit splittings at the band edges", "method": {"name": "r²SCAN with spin–orbit coupling", "program": "dft", "known_error": "In our tests on 11 semiconductors with no atom heavier than tellurium, r²SCAN's split-off energies were typically 5% under the measured ones (in Carrier and Wei, arXiv:cond-mat/0403409), while its gaps are usually too narrow, and its spin splittings have had only one test against measurement (Sakano et al., arXiv:1205.3005)."}, "notes": ["The bands, and so the gap, were made self-consistent with spin–orbit coupling, with no atom moved.", "The crystal has an inversion, which with time reversal keeps every level twofold, so no band's spins are split.", "Coordinates of k are in the reciprocal axes of the conventional cell.", "The remaining notes are on the crystal's structure and ground state.", "The gap in r²SCAN is typically 20 to 30% too narrow, by our tests."], "values": {"r²SCAN_gap_without_the_coupling_eV": 3.26, "r²SCAN_gap_with_the_coupling_eV": 3.26, "valence_top_at": "near k = (0.83, 0, −0.04)", "conduction_bottom_at": "Γ", "valence_spin_splitting_meV": 0, "valence_spin_splitting_coefficient_α_eV_Å": 0, "conduction_spin_splitting_meV": 0, "conduction_spin_splitting_coefficient_α_eV_Å": 0}, "structure": {"cell": {"a": 10.346, "b": 9.529, "c": 5.636, "beta": 105.03}, "sites": [["K", "4e", 0, 0.1886, 0.25], ["In", "4e", 0, 0.6029, 0.25], ["Ge", "8f", 0.2148, 0.0893, 0.7892], ["O", "8f", 0.1103, 0.4284, 0.1302], ["O", "8f", 0.1493, 0.016, 0.0225], ["O", "8f", 0.1515, 0.2551, 0.7145]], "relaxed_in": "r²SCAN", "starting_structure": "a calculated one from the Materials Project"}, "ground_state": {"method": "r²SCAN", "program": "dft", "energy_above_hull_meV_per_atom": 0, "magnetic_order": "none"}, "notes_on_the_results": {"notes": ["Without the coupling, neither edge is a threefold level that lies clear of the other bands, so no split-off energy is given."]}, "run_times": {"this_property": ["r²SCAN+SOC single point with band energies (20 atoms, 40 k-points, with a search for the band edges over many further k-points): 21 s on 16 vCPUs (AMD EPYC)."]}}